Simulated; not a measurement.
{"formula": "Bi2S3", "space_group": "Pnma", "property": "the elastic constants, and the bulk, shear and Young's moduli", "method": {"name": "small strains, starting from the crystal as relaxed in PBE+D3", "program": "our DFT code", "run_in": "PBE+D3", "as_run": ["Our DFT code strained the relaxed crystal, in PBE+D3."], "in_general": "The cell is strained slightly along each independent direction, its atoms are relaxed, and the elastic constants are read from the stresses, in the ground state's own method and magnetic order. The moduli are Hill's means for a dense polycrystal at 0 K. They say how a perfect crystal gives at first, and nothing of when it yields or breaks. Our DFT code, VASP or ABINIT gives the forces and stresses, and our own scripts fit the constants to them. Outside our DFT code they also relax the atoms, and they correct VASP's stress for its cutoff."}, "notes": ["Our DFT code strained the relaxed crystal, in PBE+D3."], "structure": {"cell": {"a": 11.134, "b": 3.98, "c": 10.966}, "sites": [["Bi", "4c", 0.0053, 0.25, 0.1751], ["Bi", "4c", 0.3334, 0.25, 0.9684], ["S", "4c", 0.0505, 0.25, 0.6295], ["S", "4c", 0.2184, 0.25, 0.3044], ["S", "4c", 0.3776, 0.25, 0.5576]], "relaxed_in": "PBE+D3", "starting_structure": "a measured one from the Crystallography Open Database"}, "values": {"bulk_modulus_in_GPa": 41, "shear_modulus_in_GPa": 22, "Young's_modulus_in_GPa": 57}, "notes_on_the_results": {"notes": ["Elastic constants in GPa (atoms relaxed under strains of about 1%, x along a and y in the plane of a and b): C₁₁ = 56.9, C₁₂ = 26.3, C₁₃ = 22.9, C₂₂ = 91.9, C₂₃ = 30.2, C₃₃ = 72.3, C₄₄ = 35.5, C₅₅ = 25.0, C₆₆ = 12.2.", "A polycrystal, by Hill's mean: bulk modulus 41.2 GPa, shear modulus 22.5 GPa, Young's modulus 57.1 GPa, Poisson's ratio 0.27."]}, "run_times": {"this_calculation": ["Our DFT code, PBE+D3 relaxation in a fixed cell for the elastic constants, 7 runs (20 atoms, 40 k-points): from 9 s (3 steps) to 38 s (6 steps) on 16 vCPUs, summing to 3.3 min."]}}